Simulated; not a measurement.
{"formula": "Ca3Ir4Ge4", "space_group": "I-43m", "property": "plasma frequency and Fermi velocity", "method": {"name": "r²SCAN", "program": "The DFT code and BoltzTraP2 26.3.1", "known_error": "In our tests on 28 metals, its plasma frequencies missed the measured ones by 13% in the median and were mostly too high, most of all in the magnets Fe and FeSn, at 1.7 and 2.6 times the measured."}, "notes": ["BoltzTraP2 interpolated the bands from 104 irreducible k-points. The sums over the Fermi surface are at 300 K, without spin–orbit coupling. The plasma frequency is Drude's, unscreened. All electrons are taken to have one mean free path λ, which isn't calculated. Correlations that make electrons heavier are left out."], "values": {"plasma_frequency_eV": 2.14, "rms_fermi_velocity_1e5_m_per_s": 2.27, "resistivity_times_mean_free_path_1e-16_ohm_m2": 31.0}, "structure": {"cell": {"a": 7.583}, "sites": [["Ca", "6b", 0, 0.5, 0.5], ["Ir", "8c", 0.1346, 0.1346, 0.1346], ["Ge", "8c", 0.3132, 0.3132, 0.3132]], "relaxed_in": "r²SCAN", "starting_structure": "a calculated one from the Materials Project"}, "ground_state": {"method": "r²SCAN", "program": "dft", "energy_above_hull_meV_per_atom": 0, "magnetic_order": "none"}, "run_times": {"this_property": ["r²SCAN single point with band energies, 2 runs (11 atoms, 6×6×6 k-mesh): 12 s (bands at 20 k-points) and 18 s (bands at 47 k-points) on 4 vCPUs (AMD EPYC).", "r²SCAN single point with band energies, 3 runs (11 atoms, 6×6×6 k-mesh): from 25 s (bands at 104 k-points) to 38 s (bands at 320 k-points) on 16 vCPUs, summing to 97 s.", "BoltzTraP2, band interpolation and Boltzmann transport, 3 runs (11 atoms, 3 bands): from 2 s (20 irreducible k-points) to 2 s (104 irreducible k-points) on 4 vCPUs (AMD EPYC), summing to 6 s.", "Together these used 28 vCPU-minutes."]}}